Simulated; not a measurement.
{"formula": "LaSiBO5", "space_group": "P3_1", "property": "point defect", "of": {"defect": "P on Si's site"}, "method": {"name": "r²SCAN supercell at one k-point, searched from several starting structures in PBEsol, corrected for its size, and set against HSE06's band edges", "program": "VASP 6.6.1, with our DFT code for the band edges and the permittivity, and pydefect 0.10.1 for the correction"}, "notes": ["Charges from +1 to −3 were calculated, in a supercell of 72 atoms whose images lie 9.6 Å apart. There, at one mean-value k-point, away from Γ, VASP relaxed 19 defect structures with PBEsol, and then, with r²SCAN, the best at each charge that the defect held. A relaxation stops, often at its first step in the second functional, once it is predicted to gain under 4 meV more in the first or 8 meV in the second, and that gain is counted. One that runs out of steps may have up to 50 meV left. The size correction (after Kumagai and Oba) uses a static permittivity of 10.4 to 11.8 by axis.", "The remaining notes are on the crystal's structure and ground state.", "The gap in r²SCAN is typically 20 to 30% too narrow, by our tests."], "caution": "Some of these results are doubtful; see the notes after them.", "structure": {"cell": {"a": 6.89, "c": 6.738}, "sites": [["La", "3a", -0.0008, 0.4093, 0], ["Si", "3a", -0.002, 0.4135, 0.5016], ["B", "3a", 0.1011, 0.1133, 0.3123], ["O", "3a", -0.0513, 0.9476, 0.4518], ["O", "3a", 0.1348, 0.6068, 0.6611], ["O", "3a", 0.1532, 0.3465, 0.361], ["O", "3a", 0.3324, 0.1414, 0.3137], ["O", "3a", 0.5458, 0.3987, 0.6716]], "relaxed_in": "r²SCAN", "starting_structure": "a measured one from the Crystallography Open Database"}, "values": {"host_band_gap_eV": 7.18, "stable_charges": [1, -1, -3], "transition_levels": [{"charges": "+1/-1", "above_valence_band_eV": 4.8, "below_conduction_band_eV": 2.38}, {"charges": "-1/-3", "above_valence_band_eV": 5.82, "below_conduction_band_eV": 1.36}], "formation_energy_with_fermi_level_at_valence_band_top_eV": {"+1": -3.13, "0": 2.57, "-1": 6.47, "-2": 12.62, "-3": 18.11}, "formation_energy_with_fermi_level_in_mid_gap_eV": 0.46, "growth_for_these_energies": {"favours_the_defect": "most", "chemical_potentials_from_elements_at_0_K_eV": {"P": -0.06, "Si": -1.62}, "in_equilibrium_with": ["solid SiO₂ from the Materials Project", "solid BP from the Materials Project", "solid LaB₅O₉ from the Materials Project", "solid LaPO₄ from the Materials Project"]}, "capture_of_a_carrier": {"charge_before": -3, "captures": "hole", "zero_phonon_line_eV": 5.49, "relaxation_energy_eV": 1.15, "mean_phonon_energy_meV": 66, "huang_rhys_factor": 17.3, "classical_barrier_to_nonradiative_capture_eV": 4.11, "emission_peak_if_radiative_eV": 4.34, "emission_width_at_300_K_eV": 0.7}}, "ground_state": {"method": "r²SCAN", "program": "our DFT code", "energy_above_hull_meV_per_atom": 0, "magnetic_order": "none"}, "notes_on_the_results": {"notes": ["Aligned by the mean electrostatic potential, HSE06's valence-band top lies 0.86 eV below r²SCAN's, and its conduction-band bottom 1.05 eV above r²SCAN's, whose gap is 5.28 eV with the supercell's settings. Unless it is said below, a deep level stays put while those edges move, so its depth changes by that edge's shift.", "The level (+1/−1) takes more than one electron at once (negative U), and there the charge 0 lies 0.90 eV higher. The level (−1/−3) takes more than one electron at once (negative U), and there the charge −2 lies 0.33 eV higher.", "At a charge of +1, it has 4 O at 1.51 to 1.57 Å, where Si had 4 O at 1.60 to 1.66 Å. At a charge of −1, it has 3 O at 1.59 to 1.71 Å, where Si had 4 O at 1.60 to 1.66 Å (of which 1 O is now 2.42 Å away), and lies 0.4 Å off the site, and 2 O atoms have moved 0.7 Å off their sites. At a charge of −3, it has 2 O at 1.64 to 1.78 Å, where Si had 4 O at 1.60 to 1.66 Å (of which 2 O are now 2.70 Å away), and lies 0.6 Å off the site, and one O atom has moved 1.5 Å away from the defect's site.", "At a charge of −3 the defect can capture a hole from the valence-band top, which frees 5.49 eV. The atoms then move, by 3.4 amu^½ Å in mass-weighted distance, and give 1.15 eV to phonons, so the emission peaks at 4.34 eV. Of that relaxation, 0.36 eV is the correction for the cell's size, mostly for the ions' polarisation beyond it. The motion and its forces are only those within the cell. By the forces that set off that motion, the phonons' mean energy is 66 meV, and so the Huang–Rhys factor is 17. That makes the band 0.65 eV wide at half its height in the cold, and 0.70 eV at 300 K. The two states' parabolas cross 4.1 eV up, which is the classical barrier to capture without light. Any error in HSE06's gap passes into these energies. This capture is at the level (−2/−3), 5.49 eV above the valence-band top and 1.69 eV below the conduction-band bottom. That isn't among the levels above, since the state at a charge of −2 misses being stable by 0.33 eV where it comes nearest. In that state, with one unpaired electron and 57% of the atoms' spin on one P, it has 2 O at 1.58 to 1.69 Å, where Si had 4 O at 1.60 to 1.66 Å (of which 2 O are now 2.40 to 2.68 Å away), and lies 0.5 Å off the site, and one O atom has moved 1.4 Å away from the defect's site. Stiff modes rule the phonons' mean energy, so the Huang–Rhys factor is a lower bound. The hole is taken from its band's edge, though by this method it first traps itself in this crystal, by 0.99 eV, which would lower the zero-phonon line by as much. In our tests in GaN, this method's emission peaks were 0.15 to 0.9 eV too low.", "Much of the conduction-band bottom lies on La, whose 4f levels r²SCAN misplaces, so the defect's levels are less sure than usual.", "O₂ is taken as no richer than at 1000 K and 1 bar, and all else is at 0 K. With the Fermi level less than 3.13 eV above the valence-band top, or less than 1.14 eV below the conduction-band bottom, its energy is below zero, so it would form until it had pushed the Fermi level back.", "Only the nearest neighbours are listed, so longer bonds may be left out. HSE06 often makes so wide a gap too narrow, by a few tenths of an eV or, in the widest, by over 2 eV, so levels may lie further from one edge or both than is given, and one just inside the true gap may be missed. The edges' error also passes into the formation energies of charged states, and of those with a shallow or localised carrier.", "The remaining notes are on the crystal's structure and ground state.", "The crystal's relaxation moved far from the starting structure."], "on_the_method": {"known_error": "Twenty donors' levels were 0.15 eV from measured ones on average, but the seven deeper than 0.1 eV were 0.4 off and the worst 1.4; formation energies were 0.5 eV off for Schottky and Frenkel pairs, nearly all in halides, and a like calculation of neutral oxygen vacancies was 0.8 eV off."}}, "run_times": {"this_property": ["Our DFT code, r²SCAN single point (24 atoms, 4×4×4 k-mesh): 14 s on 4 vCPUs (AMD EPYC).", "Our DFT code, HSE06 single point with band energies (24 atoms, 18 k-points, bands at 6 k-points): 1.7 min on 16 vCPUs (AMD EPYC).", "Our DFT code, r²SCAN single point with band energies (24 atoms, 81 k-points, bands at 4 k-points): 20 s on 4 vCPUs (AMD EPYC).", "Our DFT code, r²SCAN DFPT Γ-point phonons, permittivity and Born charges with their ground state (24 atoms, 4×4×4 k-mesh, further k-points of its own for the field's response): 64 s on 16 vCPUs (AMD EPYC).", "pydefect, finite-size charge corrections, 22 runs: 2 to 3 s each on 4 vCPUs, summing to 50 s.", "Its runs, timed or not, include those on the perfect crystal, and any on an element, but not those behind its hull of competing phases."]}}